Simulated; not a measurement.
{"reaction": "[TiCl(OH)(H₂O)₄]²⁺ + Cl⁻ + H⁺ ⇌ [TiCl₂(H₂O)₄]²⁺ + H₂O", "what": "Exchange of hydroxide, oxide or water for Cl⁻, and a proton, to give Ti(IV) with 2 × chloride, at a net charge of +2", "ligand": {"name": "chloride", "as_a_neutral_molecule": "HCl", "SMILES_without_its_movable_protons,_and_with_its_donors_numbered": "[Cl-:1]"}, "about": "An equilibrium in water at 25 °C and infinite dilution, of the sort that decides what wet etches, cleans and polishes dissolve and keep in solution. A complex here has one central atom, and is given in its lowest form found, with whatever number of bound waters that has. Ions and ligands are crossed to fill series, so many of these species would really precipitate, polymerise or react further, or form too slowly to be seen, and none of that is considered.", "series": ["Exchange of hydroxide, oxide or water for Cl⁻, and a proton, to give M(IV) with 2 × chloride, at a net charge of +2", "Exchange of hydroxide, oxide or water for L, with a charge of −1, and a proton, to give Ti(IV) with 2 × L, at a net charge of +2", "Exchange of hydroxide, oxide or water for Cl⁻, and a proton, to give Ti(IV) with n × chloride, at a net charge of +2", "Exchange of hydroxide, oxide or water for Cl⁻, and a proton, to give Ti(IV) with 2 × chloride, at a net charge of q"], "method": {"solvent": "There are two models of the water, both inside a continuum. The fuller one gives each solute 12 explicit outer waters, beyond any that are bound to its centre. The other has no outer waters. The continuum has no hydrogen bonds, and hydrates small or highly charged ions too weakly, so without outer waters a reaction that neutralises charge is often too favourable by many powers of ten.", "structures": "The learned potential OrbMol-v2, with a cheap continuum and corrections from DFT, searched the number of bound waters, the donors, the protons' places, the shape and the conformation. The lowest forms were then relaxed in B3LYP-D4 by PySCF, in C-PCM water with SMD's radii, with def2-SVP on H to F, def2-TZVP on heavier atoms (less the main groups' f functions), and diffuse functions on N, chalcogens and halogens. They were ranked by their free energy in ωB97M-V, the main method, less 8 kJ/mol for each bound water, which is our estimate of its gain from outer waters. The lowest was given outer waters, as were any close second and any likely form with one or two more bound waters, which may last only among outer ones. The lowest of those was then taken, by that method and the potential's vibrations, or by DFT's own where those were in doubt. It's used in every method. The model with no outer waters uses the form from which that cluster was begun, which needn't be its own lowest. Except under its clusters, a species is described below as it is with no outer waters.", "outer_waters": "The learned potential searched about 250 arrangements of the outer waters on that form, and B3LYP-D4 relaxed the whole of the likeliest cluster in which the solute keeps its protons and ligands. Its vibrations are from one-sided differences of DFT's forces, less the potential's estimate of their anharmonic error. A solute X has the chemical potential of X(H₂O)₁₂, less that of (H₂O)₁₂ at a twelfth of the liquid's concentration. One minimum so stands for the liquid's many arrangements. Bound waters may come off as it relaxes, which leaves more than 12 outer ones, and those further ones are subtracted at water's own chemical potential. The solute's conformation isn't searched again among the waters, so it may keep an inner hydrogen bond that they would really open. A free ligand, or an ion with only water's ligands, usually has the mean of two or three independent searches. Any CCSD(T) value with outer waters is ωB97M-V's, plus what CCSD(T) changes in the reaction without them, in which each proton is for this counted as H₃O⁺ less H₂O. There is none if a species has another form among the waters.", "free_energies": "All methods share the terms for nuclear motion: a rigid rotor with B3LYP-D4's unscaled harmonic vibrations, from differences of its forces, with Grimme's free-rotor entropy for modes under about 100 cm⁻¹. Small imaginary wavenumbers, which waters' nearly free turns often give, count as real. The terms include the spin's multiplicity and the symmetry number, which for a complex and its clusters is that of its donors on the nearest ideal polyhedron, halved if it's chiral and its ligand isn't. A linear complex has the whole molecule's, if that is larger. Other forms, conformers and orbital degeneracy aren't counted. Solutes are at 1 mol/L, and water is the pure liquid.", "stand_ins": "So it searched again, with a closed-shell element standing in for the centre, for the outer waters of [TiCl(OH)(H₂O)₄]²⁺, and for the outer waters of [TiCl₂(H₂O)₄]²⁺. DFT relaxed both results with the real element, and the second was taken if it was clearly lower or a new form.", "energies": "Final energies are single points by PySCF, in the def2-TZVPD basis with density fitting, in SMD's continuum of water at 25 °C, with SMD18's radii for Br and I and at least 2 Å for each metal. Elements past Kr have def2's scalar-relativistic core potentials, and there is no other relativity, no spin–orbit coupling and no counterpoise correction. The second continuum is C-PCM, with 1.2 times the van der Waals radii (1.32 Å for H, and at least 2.4 Å for metals) and no surface tensions. The values in a vacuum are on the same structures. There most ions with two or more negative charges don't bind their last electrons, which only the basis holds in. CCSD(T) is a composite estimate of its basis limit in a vacuum, with ωB97M-V's solvation energy added: Hartree–Fock in quadruple zeta, MP2's correlation extrapolated from triple and quadruple zeta (both by PySCF), and Psi4's DLPNO-CCSD(T) less its local MP2 in triple zeta, with its normal cut-offs, but for a tight one on pairs and looser ones on triples. The bases are jun-cc-pV(n+d)Z for H, B to F and Al to Cl, cc-pwCVnZ for the d block, and aug-cc-pwCVnZ less its highest diffuse shell for the heavier p block, with core potentials from Cu on. The d block's outer cores and the heavier p block's d shells are correlated, and other cores are frozen. On 14 small reactions of ours, the local approximation was 0.014 eV (0.6% of their mean size) from canonical CCSD(T) on average, and at most 0.04 eV (3%), and bound every complex a little too weakly. ωB97M-V was repeated in def2-QZVPPD, as a check of the basis. Psi4 repeated ωB97M-V as a second code, with PCMSolver's IEF-PCM on the same spheres, in the median of five tilings. It began from PySCF's orbitals in a small basis, and took from PySCF SMD's surface tensions and any core potentials' integrals. The local approximation can err more for a metal's oxo ions than for other species. On seven such reactions it was within 0.04 eV of canonical CCSD(T) for four, and off by 1.0, 2.2 and 2.3 powers of ten for the rest, the last being for HMnO₄'s pKa with no outer waters, which it puts at −2.0 against the canonical −4.3 (about 50% off).", "water": "With outer waters, a water molecule's chemical potential is the step from (H₂O)₁₂ to (H₂O)₁₃, by the means of about 16 searches of each. Without them, it's that of one molecule in the continuum, at 55.34 mol/L.", "protons": "With outer waters, the proton's chemical potential is calculated, as the step from (H₂O)₁₂ to H⁺(H₂O)₁₂. Without them it isn't calculated: its hydration free energy is −1112.5 kJ/mol, which Tissandier and colleagues derived from measurements (as given by Kelly, Cramer and Truhlar, J. Phys. Chem. B 111, 408).", "properties": "Charges, spins and Wiberg's bond orders are of ωB97M-V's orbitals in SMD, in intrinsic atomic orbitals that are built on the free atoms' Hartree–Fock orbitals. The frontier levels are that calculation's too, where the lowest empty one is often a diffuse state, and the dipole is about the centre of mass.", "tests": "Of 464 species that were searched again with twice the starts, 13 came out over 14 kJ/mol lower with outer waters, which is 2.5 powers of ten in a constant, and 13 as much higher. The largest fall was 25 kJ/mol. Of 925 searches of outer waters on ions that had several, 1 ended over 25 kJ/mol above their middle one, or the lower of two. Such a stray is left out, but wouldn't be noticed in a complex with a ligand, which nearly always has only one. In 189 reactions with no outer waters, ωB97M-V/def2-QZVPPD was 2.9 kJ/mol from the main method on average (4.2% of their free energies' mean size). In 189 reactions with no outer waters, ωB97M-V by Psi4 was 0.9 kJ/mol from the main method on average (1.3% of their free energies' mean size).", "runs": "The runs below include those on rival forms, whose warnings needn't apply to the forms that are used."}, "results": [{"model": "with 12 outer waters", "equation": "[TiCl(OH)(H₂O)₄]²⁺ + Cl⁻ + H⁺ ⇌ [TiCl₂(H₂O)₄]²⁺ + H₂O", "known_error": "We found too few measured constants of this sort to check it. As a rough guide, this is the check of our binding constants. Against 553 binding constants that were measured, or follow from measured constants, ωB97M-V's values with 12 outer waters were 2.5 powers of ten off on average (50% of their mean size), with a mean error of +1.8.", "scatter": "Independent searches of one solute's outer waters scatter by about 6 kJ/mol, which here is a standard deviation of about 1.5 in the value.", "log₁₀ K of exchange": {"ωB97M-V": -13.2, "PBE0-D3(BJ)": -11.5, "r²SCAN-D4": -12.4, "CCSD(T)": -9.5}, "agreement": "The 4 methods agree in sign, and span 3.7, or 28% of ωB97M-V's value. They share the structures and the model of the water, whose errors aren't in that spread."}, {"model": "with no outer waters", "equation": "[TiCl(OH)(H₂O)₄]²⁺ + Cl⁻ + H⁺ ⇌ [TiCl₂(H₂O)₄]²⁺ + H₂O", "known_error": "We found too few measured constants of this sort to check it. As a rough guide, this is the check of our binding constants. Against 553 binding constants that were measured, or follow from measured constants, ωB97M-V's values with no outer waters were 9.3 powers of ten off on average (185% of their mean size), with a mean error of +9.3.", "log₁₀ K of exchange": {"ωB97M-V": -7.3, "PBE0-D3(BJ)": -2.7, "r²SCAN-D4": -3.5, "LC-ωPBE-D3(BJ)": -4.8, "CCSD(T)": -2.0}, "agreement": "The 5 methods agree in sign, and span 5.3, or 73% of ωB97M-V's value. They share the structures and the model of the water, whose errors aren't in that spread.", "in_another_continuum": {"ωB97M-V in C-PCM": -12.1}, "repeats": {"ωB97M-V": -7.25, "ωB97M-V/def2-QZVPPD": -6.47, "ωB97M-V by Psi4": -6.67}}], "free_energy's_parts_kJ_per_mol": {"ωB97M-V energy in a vacuum": -1354.2, "ωB97M-V SMD solvation": 233.1, "the protons' cited hydration": 1112.5, "B3LYP-D4 nuclear motion, with spin and symmetry": 50.0, "total with no outer waters": 41.4, "ωB97M-V change to the model with outer waters": 33.7, "total with 12 outer waters": 75.1}, "species": [{"species": "[TiCl(OH)(H₂O)₄]²⁺", "spin": "singlet", "coordination_number": 6, "shape": "octahedral", "opposite_each_other": ["Cl and H₂O", "H₂O and H₂O", "H₂O and OH"], "bonds_to_the_centre": [{"donor": "Cl", "B3LYP-D4_lengths_Å": [2.256], "ωB97M-V_bond_orders": [0.96]}, {"donor": "OH", "B3LYP-D4_lengths_Å": [1.723], "ωB97M-V_bond_orders": [1.4]}, {"donor": "H₂O", "B3LYP-D4_lengths_Å": [2.031, 2.032, 2.11, 2.127], "ωB97M-V_bond_orders": [0.47, 0.47, 0.34, 0.34]}], "ωB97M-V_charges_e": {"Ti": 1.43, "Cl": -0.36, "H₂O, on average": 0.25, "OH": -0.09}, "most_positive_proton": {"on": "O", "ωB97M-V_charge_e": 0.465, "B3LYP-D4_bond_length_Å": 0.974}, "ωB97M-V_levels_eV": {"highest filled": -11.451, "lowest empty": -1.415}, "ωB97M-V_dipole_D": 15.44, "ωB97M-V_SMD_solvation_energy_kJ_per_mol": -987.7, "CCSD_T1_diagnostic": 0.0247, "B3LYP-D4_zero_point_energy_kJ_per_mol": 297.1, "symmetry_number": 1, "searched": {"relaxations by the learned potential": 264, "constitutions ranked by DFT": 7, "forms that DFT began to relax": 6}, "its_clusters_with_outer_waters": [{"hydrogen_bonds_given_to_the_outer_waters": 9, "hydrogen_bonds_taken_from_them": 1, "ωB97M-V_charge_on_them_e": 0.86, "B3LYP-D4_bonds_to_the_centre_Å": {"Cl": [2.3], "OH": [1.773], "H₂O": [2.011, 2.036, 2.049, 2.076]}, "ωB97M-V_chemical_potential_less_that_with_no_outer_waters_kJ_per_mol": -82.8}]}, {"species": "Cl⁻", "spin": "singlet", "ωB97M-V_most_negative_donor's_charge_e": -1.0, "ωB97M-V_levels_eV": {"highest filled": -8.9, "lowest empty": 2.17}, "ωB97M-V_dipole_D": 0.0, "ωB97M-V_SMD_solvation_energy_kJ_per_mol": -269.7, "CCSD_T1_diagnostic": 0.0066, "B3LYP-D4_zero_point_energy_kJ_per_mol": 0.0, "symmetry_number": 1, "its_clusters_with_outer_waters": [{"hydrogen_bonds_given_to_the_outer_waters": 0, "hydrogen_bonds_taken_from_them": 4, "ωB97M-V_charge_on_them_e": -0.25, "ωB97M-V_chemical_potential_less_that_with_no_outer_waters_kJ_per_mol": -32.2}, {"hydrogen_bonds_given_to_the_outer_waters": 0, "hydrogen_bonds_taken_from_them": 4, "ωB97M-V_charge_on_them_e": -0.27, "ωB97M-V_chemical_potential_less_that_with_no_outer_waters_kJ_per_mol": -30.5}, {"hydrogen_bonds_given_to_the_outer_waters": 0, "hydrogen_bonds_taken_from_them": 4, "ωB97M-V_charge_on_them_e": -0.26, "ωB97M-V_chemical_potential_less_that_with_no_outer_waters_kJ_per_mol": -31.9}]}, {"species": "[TiCl₂(H₂O)₄]²⁺", "spin": "singlet", "coordination_number": 6, "shape": "octahedral", "opposite_each_other": ["Cl and H₂O", "Cl and H₂O", "H₂O and H₂O"], "bonds_to_the_centre": [{"donor": "Cl", "B3LYP-D4_lengths_Å": [2.21, 2.219], "ωB97M-V_bond_orders": [1.15, 1.11]}, {"donor": "H₂O", "B3LYP-D4_lengths_Å": [2.023, 2.025, 2.068, 2.078], "ωB97M-V_bond_orders": [0.49, 0.48, 0.41, 0.39]}], "ωB97M-V_charges_e": {"Ti": 1.35, "Cl, on average": -0.24, "H₂O, on average": 0.28}, "most_positive_proton": {"on": "O", "ωB97M-V_charge_e": 0.47, "B3LYP-D4_bond_length_Å": 0.975}, "ωB97M-V_levels_eV": {"highest filled": -11.559, "lowest empty": -2.32}, "ωB97M-V_dipole_D": 17.76, "ωB97M-V_SMD_solvation_energy_kJ_per_mol": -993.5, "CCSD_T1_diagnostic": 0.0269, "B3LYP-D4_zero_point_energy_kJ_per_mol": 268.5, "symmetry_number": 2, "searched": {"relaxations by the learned potential": 264, "constitutions ranked by DFT": 14, "forms that DFT began to relax": 6}, "other_forms": [{"form": "[TiCl₂(H₂O)₅]²⁺", "spin": "singlet", "shape": "pentagonal bipyramidal", "donors": {"Cl": 2, "H₂O": 5}, "free_energy_above_it_with_no_outer_waters_kJ_per_mol": {"ωB97M-V": 25.1, "PBE0-D3(BJ)": 29.7, "r²SCAN-D4": 23.5, "LC-ωPBE-D3(BJ)": 30.2}}], "B3LYP-D4_harmonic_wavenumbers_cm⁻¹": "51 117 124 138 161 176 180 190 192 198 225 228 239 280 284 300 338 357 385 418 428 468 474 661 690 692 706 1580 1580 1590 1600 3674 3683 3698 3704 3750 3761 3784 3785", "B3LYP-D4_atoms_Å": "Ti 0.000 0.000 0.000; Cl 0.315 -2.169 0.342; Cl 0.031 0.001 -2.209; O -2.020 -0.113 0.079; O 1.950 0.537 0.064; O 0.022 0.178 2.060; O -0.359 2.042 0.141; H 0.278 -0.504 2.706; H -1.196 2.394 0.493; H 0.352 2.670 0.364; H 2.449 0.974 -0.651; H -2.626 0.344 -0.533; H -2.471 -0.190 0.942; H 2.376 0.760 0.913; H -0.039 1.033 2.523", "forms_compared_with_outer_waters": {"about": "Each is from its own search, and as DFT left it. Their free energies are by ωB97M-V and the learned potential's vibrations, and are unsure by about 10 kJ/mol. ", "forms": [{"form": "[TiCl₂(H₂O)₄]²⁺", "spin": "singlet", "shape": "octahedral", "donors": {"Cl": 2, "H₂O": 4}, "free_energy_kJ_per_mol": 0}, {"form": "[TiCl₂(H₂O)₅]²⁺", "spin": "singlet", "shape": "capped trigonal prismatic", "donors": {"Cl": 2, "H₂O": 5}, "free_energy_kJ_per_mol": 15}]}, "its_clusters_with_outer_waters": [{"hydrogen_bonds_given_to_the_outer_waters": 7, "hydrogen_bonds_taken_from_them": 1, "ωB97M-V_charge_on_them_e": 0.83, "B3LYP-D4_bonds_to_the_centre_Å": {"Cl": [2.253, 2.266], "H₂O": [1.942, 1.993, 2.035, 2.133]}, "ωB97M-V_chemical_potential_less_that_with_no_outer_waters_kJ_per_mol": -82.7}], "the_first_cluster's_B3LYP-D4_atoms_Å": "Ti 0.000 0.000 0.000; Cl 0.193 -2.152 -0.640; Cl -0.057 0.976 -2.044; O -1.988 -0.092 0.111; O 1.913 0.229 0.245; O -0.096 -0.747 1.995; O -0.201 1.797 0.933; H 0.751 -1.089 2.456; H -1.141 2.154 0.994; H 0.283 1.987 1.793; H 2.347 1.128 0.502; H -2.481 0.738 0.400; H -2.531 -0.935 0.327; H 2.566 -0.525 0.535; H -0.510 -0.122 2.614; O -1.549 -3.119 2.608; H -1.063 -2.290 2.406; H -2.083 -2.902 3.389; O 3.458 -1.602 1.053; H 4.358 -1.273 1.201; H 3.055 -1.714 1.952; O 1.998 0.489 4.952; H 1.393 0.427 5.710; H 2.855 0.733 5.339; O 2.962 2.433 0.985; H 3.899 2.325 1.214; H 2.484 2.541 1.841; O 1.943 -1.680 3.259; H 2.042 -1.027 3.989; H 1.601 -2.531 3.638; O -2.765 2.257 0.902; H -3.224 2.331 1.780; H -3.184 2.897 0.273; O -3.086 -0.402 3.622; H -2.836 -0.701 2.733; H -2.286 -0.530 4.156; O 0.801 -4.049 3.916; H 0.596 -4.241 4.844; H -0.068 -3.867 3.493; O -3.914 2.203 3.334; H -3.469 2.772 3.981; H -3.607 1.286 3.538; O 1.214 2.368 3.085; H 0.948 3.164 3.569; H 1.459 1.697 3.770; O -3.275 -2.249 0.608; H -4.154 -2.088 0.984; H -2.759 -2.695 1.321; O -3.837 3.961 -0.927; H -3.587 4.888 -0.786; H -4.807 3.970 -0.942"}], "run_times": ["a search by a learned potential (OrbMol-v2, with a cheap continuum), with single points by B3LYP-D4 in C-PCM water in PySCF, 3 runs (3 to 21 atoms): 18 to 300 s each on 8 vCPUs (AMD EPYC).", "relaxation of the likeliest forms by B3LYP-D4 in C-PCM water, in PySCF, 2 runs (19 to 21 atoms): 390 to 522 s each on 8 vCPUs (AMD EPYC, Intel Xeon).", "a search by a learned potential (OrbMol-v2, with a cheap continuum), with single points and forces by B3LYP-D4 in C-PCM water in PySCF, 2 runs (19 to 21 atoms): 206 to 225 s each on 8 vCPUs (AMD EPYC).", "relaxation of the likeliest forms by B3LYP-D4 in C-PCM water, in PySCF (3 atoms): 17 s on 4 vCPUs (AMD EPYC).", "vibrations by B3LYP-D4 in C-PCM water, in PySCF (3 atoms): 5 s on 4 vCPUs (AMD EPYC).", "def2-TZVPD single points in PySCF, in four functionals in SMD water, and in ωB97M-V also in C-PCM and a vacuum, 7 runs (1 to 19 atoms): 9 to 547 s each on 4 vCPUs (AMD EPYC).", "vibrations by B3LYP-D4 in C-PCM water, in PySCF, 3 runs (15 to 18 atoms): 169 to 327 s each on 16 vCPUs (AMD EPYC, Intel Xeon).", "a search for forms with more bound waters by a learned potential (OrbMol-v2, with a cheap continuum), with single points by B3LYP-D4 in C-PCM water in PySCF, 2 runs (18 to 19 atoms): 58 to 61 s each on 8 vCPUs (AMD EPYC).", "a search of outer waters by a learned potential (OrbMol-v2, with a cheap continuum), 6 runs (37 to 54 atoms): 419 to 1,212 s each on 32 vCPUs (AMD EPYC, Intel Xeon).", "relaxation with outer waters by B3LYP-D4 in C-PCM water, in PySCF, 9 runs (37 to 54 atoms): 310 to 1,527 s each on 16 vCPUs (AMD EPYC, Intel Xeon).", "a search of outer waters by a learned potential (OrbMol-v2, with a cheap continuum), with a closed-shell stand-in for the centre, 3 runs (51 to 54 atoms): 828 to 1,845 s each on 32 vCPUs (AMD EPYC, Intel Xeon).", "vibrations with outer waters by B3LYP-D4 in C-PCM water, in PySCF, 7 runs (37 to 52 atoms): 642 to 3,295 s each on 32 vCPUs (AMD EPYC, Intel Xeon).", "def2-TZVPD single points in PySCF, in three functionals in SMD water, 2 runs (51 to 52 atoms): 1,083 to 1,621 s each on 16 vCPUs (AMD EPYC, Intel Xeon).", "single point by B3LYP-D4 in C-PCM water, in PySCF (1 atoms): 11 s on 4 vCPUs (AMD EPYC).", "def2-TZVPD single points in PySCF, in three functionals in SMD water, 3 runs (37 atoms): 535 to 639 s each on 8 vCPUs (AMD EPYC, Intel Xeon).", "def2-TZVPD single points in PySCF, in three functionals in SMD water (54 atoms): 881 s on 32 vCPUs (Intel Xeon).", "ωB97M-V/def2-QZVPPD single point in SMD water, in PySCF, 2 runs (15 to 16 atoms): 180 to 184 s each on 8 vCPUs (AMD EPYC).", "ωB97M-V/def2-QZVPPD single point in SMD water, in PySCF, 2 runs (1 to 3 atoms): 5 to 8 s each on 4 vCPUs (AMD EPYC)."]}